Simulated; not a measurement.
{"material": "amorphous SiO₂/largely crystalline HfO₂ with an oxide layer of 75% Be and 25% Th", "family": "dipole layers between amorphous silica and largely crystalline hafnia", "design": {"dopant": "Be", "codopant": "Th", "share": 25}, "added_cations_1e14_per_cm2": {"Be": 5.44, "Th": 1.81}, "method": "Learned potentials made this structure. NEP89 quenched the two films, and PET-MAD relaxed them, and then, with every mass set to 25 u, melted the middle of the stack at 5000 K, held it at 3200 K for 4.5 ps, cooled it to 1400 K in 9 ps and then to 100 K, and relaxed it. r²SCAN at 500 eV (PAW, Γ point, dipole correction) then relaxed it for up to 12 steps, towards 0.12 eV/Å. Atoms tagged 0 stayed where the potentials put them, and those tagged 2 moved as one body. The undoped stacks' and crystalline oxides' values were calculated beforehand in the DFT code, with the same PAW files. A threshold shift is the vacuum step of a blank, which is the same stack with a layer of HfO₂, less this stack's.", "check_against_measurements": "This method missed its check: for six elements, differences between mean shifts were 0.32 V off, where 0.25 was allowed and predicting no change gives 0.44. That supports a large change's direction, and not its size. The other quantities are unchecked. No measured shift was compared for Be. No measured shift was compared for Th.", "limits": "There is no silicon channel, gate metal or fixed charge, and the layer was put at the interface by hand. The potentials have no explicit long-range electrostatics. PET-MAD's energies favour large dipoles more than r²SCAN's do, so it probably exaggerates differences between layers. The slab's free faces can set its gap. The melt's height is fixed by an assumed volume for each oxide, which the added thickness mostly repeats.", "note": "This is one small glass. Its step scatters from glass to glass by 0.6 to 1.2 V, depending on the layer, so only the mean of many is a prediction. A state's shares are as the DFT code divides it among the atoms, and another division would give other shares.", "zero_of_the_shifts": "The blank only adds HfO₂ to HfO₂, which should shift nothing, yet its vacuum step lies 0.26 ± 0.05 V from that of the stack with no layer, for an unknown cause. So the zero of these shifts is unsure by about that much, and those from the blank were mostly more negative than the measured ones. This layer's mean shift is negative from the blank and positive from the stack with no layer, so the calculation doesn't show which way it moves a threshold.", "threshold_shift_of_all_cells_V": {"mean": -0.109, "standard_error": 0.065, "cells": 127, "mean_from_the_stack_with_no_layer": 0.157}, "r2SCAN": {"vacuum_step_hafnia_less_silica_eV": -0.728, "slab_gap_eV": 4.286, "highest_filled_state_shares": {"O": 0.94, "Si": 0.01, "Hf": 0.03, "Th": 0.01, "Be": 0.02}, "lowest_empty_state_shares": {"O": 0.39, "Si": 0.0, "Hf": 0.55, "Th": 0.06, "Be": 0.0}, "threshold_shift_V": -0.279, "largest_force_left_eV_per_angstrom": 0.641, "dopants": {"Be": {"effective_coordination_number": 2.96, "oxygen_bond_angstrom": 1.558, "share_of_its_oxygens_on_Si": 0.61, "share_of_its_oxygens_on_Hf": 0.5}, "Th": {"effective_coordination_number": 5.28, "oxygen_bond_angstrom": 2.335, "share_of_its_oxygens_on_Si": 0.17, "share_of_its_oxygens_on_Hf": 0.83}}, "Si_O_Si_bridges": 42, "oxygens_on_one_Si": 12, "O_O_bonds": 0}, "structure_from_the_learned_potentials": {"cell_angstrom": [10.5, 10.5, 28.0], "elements": "O Si O Si O O O O O O Si O Si O O O O Si O Si O O O Si O O Si O O O O Si Si Si O O Si O Si O O O O O O O Si Si Si O Si O Si Si O Si O O O O Si O Si Si O O O O O O Si O O Hf O O Hf Hf Hf Hf O Hf O O Hf O Hf Hf Hf Hf O Hf O O O Hf O O Hf Hf O O O O O O O O O O O Hf Hf O O O O O Hf O Hf Hf O Hf Hf O O O Hf O O O O O O O Hf O O O O O O O Th O O O Be O O Be O Be Be O O Th Be O Be O", "tags": "011100111010010010100100011001100000111000110001110100000111101111111011211212222112122221111221122112222122121211212221211211122221121111121211111111111111111111", "positions_angstrom": [[3.092, 1.121, 7.628], [1.947, 6.518, 10.988], [5.042, 5.844, 10.162], [5.859, 9.77, 10.709], [2.183, 6.984, 5.837], [3.866, 6.94, 7.878], [2.47, 9.407, 12.089], [0.36, 6.426, 10.634], [5.396, 3.46, 16.876], [9.058, 6.115, 8.546], [2.831, 9.314, 10.524], [5.565, 9.463, 7.47], [1.804, 0.98, 8.594], [0.131, 4.255, 9.173], [3.583, 2.873, 5.814], [0.832, 9.074, 6.476], [7.019, 2.494, 12.742], [8.568, 6.41, 7.036], [1.895, 10.146, 9.508], [7.041, 9.083, 8.032], [3.903, 4.361, 8.111], [8.462, 6.927, 13.769], [1.005, 6.893, 8.149], [4.42, 4.039, 6.597], [9.868, 6.897, 6.147], [5.973, 8.997, 12.1], [5.688, 2.064, 11.917], [9.535, 0.22, 5.468], [8.294, 2.97, 8.097], [0.463, 9.052, 14.094], [4.348, 9.668, 10.152], [8.001, 0.454, 6.0], [0.483, 0.132, 6.202], [3.167, 1.306, 6.023], [6.786, 10.088, 5.262], [8.024, 4.979, 6.413], [3.396, 6.033, 13.647], [5.362, 3.417, 11.054], [8.453, 3.2, 12.339], [7.524, 7.674, 7.278], [7.779, 2.079, 5.822], [0.487, 0.898, 7.649], [6.909, 9.098, 9.634], [9.783, 1.72, 9.963], [7.997, 10.326, 7.53], [5.934, 3.531, 6.804], [3.774, 6.914, 6.233], [9.186, 3.091, 9.487], [3.226, 1.741, 14.003], [2.69, 7.709, 10.221], [7.532, 3.424, 6.746], [6.615, 5.583, 12.302], [3.947, 5.738, 8.984], [5.308, 9.598, 5.873], [4.627, 8.132, 5.522], [0.841, 7.464, 6.625], [4.285, 0.281, 5.456], [8.574, 4.372, 13.471], [6.123, 0.867, 10.91], [3.981, 1.416, 15.453], [1.233, 10.037, 12.999], [4.343, 5.45, 5.769], [0.035, 5.955, 9.116], [5.325, 4.96, 11.551], [1.928, 2.334, 9.476], [2.224, 6.53, 12.559], [4.131, 4.978, 12.635], [2.521, 5.252, 9.948], [10.238, 2.444, 16.838], [1.712, 0.873, 5.391], [7.541, 5.6, 13.66], [8.409, 3.785, 10.753], [3.796, 3.198, 20.731], [6.579, 8.416, 17.431], [2.688, 10.231, 17.114], [8.997, 8.444, 22.685], [1.408, 8.528, 17.527], [10.294, 3.193, 22.314], [2.382, 8.446, 21.213], [5.046, 3.194, 22.315], [6.517, 10.194, 20.923], [5.498, 9.178, 14.009], [3.763, 9.432, 14.723], [9.046, 6.693, 20.728], [9.233, 10.194, 18.601], [8.996, 1.446, 22.685], [10.293, 6.693, 22.313], [10.295, 10.192, 22.314], [7.631, 1.444, 21.21], [1.53, 5.134, 17.013], [2.656, 8.521, 19.122], [4.036, 3.259, 18.527], [0.158, 10.476, 11.924], [9.046, 10.192, 20.728], [3.748, 8.446, 22.689], [6.677, 4.993, 17.256], [2.537, 5.441, 14.891], [3.747, 4.95, 22.689], [2.381, 4.947, 21.214], [4.044, 6.658, 18.644], [5.37, 6.663, 16.937], [0.938, 4.944, 22.736], [3.747, 1.447, 22.688], [8.997, 4.945, 22.686], [1.268, 6.696, 20.924], [6.635, 5.449, 15.034], [9.047, 3.194, 20.727], [6.19, 8.443, 22.733], [0.365, 4.413, 15.444], [6.519, 3.193, 20.925], [9.705, 2.272, 12.526], [5.045, 10.193, 22.314], [1.333, 1.404, 17.519], [7.898, 8.482, 19.089], [6.189, 1.443, 22.736], [5.169, 8.417, 18.911], [1.268, 3.194, 20.926], [1.268, 10.196, 20.925], [7.632, 4.944, 21.21], [8.034, 9.854, 16.918], [2.38, 1.445, 21.214], [9.338, 6.674, 18.59], [10.449, 4.946, 18.296], [7.631, 8.444, 21.21], [4.096, 10.24, 18.676], [2.399, 3.245, 17.202], [5.234, 9.973, 16.923], [3.796, 10.195, 20.73], [5.044, 6.693, 22.314], [6.517, 6.693, 20.923], [3.797, 6.696, 20.729], [7.946, 4.885, 19.004], [10.447, 8.408, 18.934], [0.939, 8.444, 22.737], [7.946, 1.458, 18.844], [2.675, 1.428, 19.092], [9.196, 3.07, 18.554], [8.192, 3.62, 16.685], [2.676, 5.015, 19.004], [0.939, 1.443, 22.738], [2.459, 3.119, 13.937], [6.189, 4.942, 22.736], [5.119, 1.49, 18.515], [2.613, 6.859, 17.19], [9.207, 8.367, 15.16], [4.43, 1.614, 12.858], [0.003, 1.397, 19.026], [6.626, 8.111, 15.312], [3.744, 10.382, 15.867], [4.579, 7.007, 14.169], [6.548, 0.278, 14.6], [9.675, 3.566, 15.942], [1.992, 0.685, 13.862], [1.652, 3.758, 9.533], [5.67, 6.726, 15.294], [7.98, 6.79, 17.13], [0.066, 7.164, 16.696], [6.377, 1.434, 16.398], [1.637, 4.183, 14.535], [5.233, 4.973, 18.83], [10.09, 1.273, 11.434], [0.172, 10.142, 17.052]]}, "structure_after_r2SCAN": {"cell_angstrom": [10.5, 10.5, 28.0], "elements": "O Si O Si O O O O O O Si O Si O O O O Si O Si O O O Si O O Si O O O O Si Si Si O O Si O Si O O O O O O O Si Si Si O Si O Si Si O Si O O O O Si O Si Si O O O O O O Si O O Hf O O Hf Hf Hf Hf O Hf O O Hf O Hf Hf Hf Hf O Hf O O O Hf O O Hf Hf O O O O O O O O O O O Hf Hf O O O O O Hf O Hf Hf O Hf Hf O O O Hf O O O O O O O Hf O O O O O O O Th O O O Be O O Be O Be Be O O Th Be O Be O", "tags": "011100111010010010100100011001100000111000110001110100000111101111111011211212222112122221111221122112222122121211212221211211122221121111121211111111111111111111", "positions_angstrom": [[3.092, 1.121, 7.628], [1.978, 6.535, 10.907], [5.111, 6.103, 10.023], [5.862, 9.979, 10.555], [2.183, 6.984, 5.837], [3.866, 6.94, 7.878], [2.461, 9.471, 11.944], [0.387, 6.396, 10.605], [5.534, 3.878, 16.353], [9.058, 6.115, 8.546], [2.855, 9.323, 10.406], [5.565, 9.463, 7.47], [1.804, 0.98, 8.594], [0.162, 4.218, 9.143], [3.583, 2.873, 5.814], [0.832, 9.074, 6.476], [6.747, 2.841, 12.489], [8.568, 6.41, 7.036], [1.849, 10.107, 9.432], [7.041, 9.083, 8.032], [3.903, 4.361, 8.111], [8.789, 7.004, 13.387], [1.005, 6.893, 8.149], [4.42, 4.039, 6.597], [9.868, 6.897, 6.147], [6.047, 9.349, 11.994], [5.567, 2.341, 11.494], [9.535, 0.22, 5.468], [8.294, 2.97, 8.097], [0.945, 9.18, 14.212], [4.351, 9.74, 10.029], [8.001, 0.454, 6.0], [0.483, 0.132, 6.202], [3.167, 1.306, 6.023], [6.786, 10.088, 5.262], [8.024, 4.979, 6.413], [3.643, 6.25, 13.426], [5.422, 3.705, 10.604], [8.32, 3.172, 12.245], [7.524, 7.674, 7.278], [7.779, 2.079, 5.822], [0.487, 0.898, 7.649], [6.934, 9.178, 9.619], [9.788, 1.638, 9.997], [7.997, 10.326, 7.53], [5.934, 3.531, 6.804], [3.774, 6.914, 6.233], [9.237, 3.018, 9.459], [2.967, 2.236, 13.315], [2.706, 7.723, 10.127], [7.532, 3.424, 6.746], [6.938, 5.732, 11.902], [3.947, 5.738, 8.984], [5.308, 9.598, 5.873], [4.627, 8.132, 5.522], [0.841, 7.464, 6.625], [4.285, 0.281, 5.456], [8.624, 4.362, 13.356], [6.082, 1.106, 10.573], [3.646, 2.055, 14.794], [1.309, 10.1, 12.913], [4.343, 5.45, 5.769], [0.038, 5.925, 9.092], [5.546, 5.171, 11.308], [1.938, 2.31, 9.501], [2.325, 6.579, 12.451], [4.469, 5.197, 12.5], [2.569, 5.244, 9.943], [10.337, 2.898, 16.196], [1.712, 0.873, 5.391], [7.767, 5.769, 13.315], [8.505, 3.771, 10.703], [3.942, 3.689, 20.135], [6.755, 8.853, 16.959], [2.817, 10.779, 16.536], [9.143, 8.936, 22.089], [1.557, 9.006, 16.789], [10.44, 3.684, 21.718], [2.528, 8.937, 20.617], [5.192, 3.685, 21.719], [6.663, 10.685, 20.327], [5.533, 9.726, 13.834], [3.703, 9.942, 14.278], [9.192, 7.184, 20.132], [9.429, 10.656, 18.016], [9.142, 1.938, 22.089], [10.439, 7.184, 21.717], [10.441, 10.684, 21.718], [7.776, 1.935, 20.614], [1.66, 5.627, 16.468], [2.775, 9.02, 18.466], [4.145, 3.713, 17.955], [-0.054, 10.245, 12.08], [9.192, 10.684, 20.132], [3.894, 8.938, 22.093], [6.782, 5.431, 16.76], [2.869, 5.507, 14.639], [3.893, 5.441, 22.093], [2.527, 5.438, 20.618], [4.16, 7.149, 18.06], [5.562, 7.144, 16.443], [1.084, 5.435, 22.14], [3.893, 1.938, 22.092], [9.143, 5.436, 22.09], [1.414, 7.187, 20.328], [6.747, 5.836, 14.584], [9.193, 3.685, 20.131], [6.336, 8.934, 22.137], [0.45, 4.927, 14.888], [6.665, 3.684, 20.329], [9.247, 1.953, 12.536], [5.191, 10.684, 21.718], [1.452, 1.915, 16.969], [8.064, 8.971, 18.532], [6.335, 1.934, 22.14], [5.316, 8.865, 18.404], [1.414, 3.685, 20.33], [1.414, 10.687, 20.329], [7.778, 5.435, 20.614], [8.263, 10.229, 16.325], [2.526, 1.936, 20.618], [9.529, 7.121, 18.015], [10.572, 5.348, 17.789], [7.776, 8.935, 20.614], [4.236, 10.674, 18.074], [2.478, 3.72, 16.707], [5.536, 10.405, 16.442], [3.942, 10.686, 20.134], [5.19, 7.184, 21.718], [6.663, 7.184, 20.327], [3.943, 7.188, 20.133], [8.067, 5.374, 18.445], [10.605, 8.885, 18.271], [1.085, 8.935, 22.141], [8.073, 1.91, 18.186], [2.82, 1.908, 18.522], [9.379, 3.581, 17.963], [8.291, 4.075, 16.166], [2.786, 5.535, 18.418], [1.085, 1.934, 22.142], [2.149, 3.576, 13.052], [6.335, 5.434, 22.14], [5.254, 1.945, 17.97], [2.788, 7.34, 16.554], [9.302, 8.665, 14.651], [4.169, 1.955, 12.209], [0.13, 1.936, 18.473], [6.828, 8.511, 14.796], [3.43, 11.07, 15.142], [4.647, 7.416, 13.862], [6.52, 0.873, 14.18], [9.74, 4.016, 15.278], [1.802, 1.078, 13.329], [1.677, 3.739, 9.562], [5.874, 7.163, 14.808], [8.177, 7.254, 16.56], [0.23, 7.482, 16.204], [6.675, 1.897, 16.068], [1.674, 4.615, 13.999], [5.327, 5.44, 18.284], [9.857, 1.05, 11.471], [0.334, 10.684, 16.523]]}, "run_times": ["melt and quench of 2 cells with the learned potential PET-MAD, 64 runs (162 atoms): 2,350 to 7,315 s each on 4 vCPUs (AMD EPYC, Intel Xeon).", "r²SCAN relaxation, 128 runs (162 atoms): 141 to 1,270 s each on 16 vCPUs (AMD EPYC, Intel Xeon).", "HSE06 single point, 4 runs (162 atoms): 645 to 1,052 s each on 16 vCPUs (AMD EPYC, Intel Xeon)."]}